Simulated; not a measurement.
{"material": "amorphous HfO₂ on monolayer WSe₂", "family": "amorphous insulators on monolayer channels", "design": {"channel": "WSe2", "host": "Hf", "guest": "Hf", "share": 0.4, "nitrogen": 0}, "what": "one periodic stack of amorphous HfO₂ and monolayer WSe₂, with two interfaces", "formula": "Hf39W12H8O82Se24", "method": "A stack is periodic, with one perfect trigonal prismatic sheet of 12 formula units between the two faces of a film of the insulator. The film was melted and quenched alone by the learned potential PET-MAD, with every mass set to 25 u, and four hydrogens on each face, which extra anions balance (two H₂O in an oxide). Restraints kept it within 21 Å, the anions apart, and each hydrogen on an anion near its face. That potential, with D3's dispersion, laid the sheet on the film and set the stack's height. Then r²SCAN+rVV10 relaxed its atoms for up to about eight steps at Γ, and r²SCAN at one other k-point lined up the sheet and the film's middle by the potentials at their atoms. The insulator's edges are medians over 6 cells of the glass alone, which PET-MAD quenched and r²SCAN relaxed. They are from PBE0 with 1/ε∞ of exact exchange, in one snapshot of PET-MAD's zero-point and 300 K vibrations. The sheet is cut from the 2H crystal, as r²SCAN+rVV10 relaxes that. Its edges are the free sheet's in HSE06, each moved as spin–orbit coupling moves r²SCAN's. The code is our DFT code, but for the crystal, the spin–orbit shifts and the glass's ε∞, which are VASP's.", "check_against_measurements": {"summary": "This method failed its check, against 20 barriers for holes by photoemission on MoS₂ and WS₂ of one or more layers. A change of insulator was 1.31 eV off (root mean square), where 0.5 was allowed and predicting no change gives 1.28. The values were 1.0 eV off, and the worst, one each of TiO₂ and ZnO, 2.5 eV. Three changes of channel on silica were 0.95 eV off, against 0.57. Six conduction edges by internal photoemission were from 0.4 eV too low to 1.4 eV too high. These figures are from before hydrogen was tethered to the anions in the melt. The channel's gap, which the barrier for electrons subtracts, is unchecked, as are the density, the permittivity and the bonds.", "properties": {}}, "caveats": ["The barriers rest on the dipoles of the film's faces, which the potential and the assumed amount of hydrogen set, and the standard errors leave that out. The potential feels no long-range field, and nothing keeps a film unpolarised. So a stack's barriers are for the film's middle, between faces whose own can differ by 2 eV. An insulator that is grown on a sheet may meet it quite differently, and its screening of the sheet's gap isn't included.", "A stack has a gap if r²SCAN gives it over 0.3 eV at its one k-point. The others are averaged in, and the mean is unsound if they are the majority.", "By our own rule, a cell is partly crystallised if its cations' strongest Bragg peak is over half a perfect crystal's. Glassy ones have 0.15 to 0.4 of it, and some lie between.", "The hybrid's gaps of these glasses can miss those of real films by about 2 eV either way. Silica's is 9.9 eV against a measured 8.9 (Afanas'ev and Stesmans, 2000).", "The quick quench leaves defects in some films, such as molecules of water, or silicon with under four anions."], "this_stack": {"electron_barrier_ev": 1.535, "hole_barrier_ev": 2.935, "r2scan_gap_at_one_k_point_ev": 2.234}, "mean_of_all_stacks": {"electron_barrier_ev": 1.555, "hole_barrier_ev": 2.914, "percent_with_a_gap": 100.0}, "partly_crystallised": false, "strongest_bragg_peak_of_the_cations": 0.236, "closest_pair_across_without_hydrogen": {"atoms": "Se–O", "angstrom": 2.93}, "hydrogens_on_no_anion": 0, "quench_ps": 14.1, "structure_from_learned_potential": {"lattice_angstrom": [[11.424, 0.0, 0.0], [-5.712, 9.894, 0.0], [0.0, 0.0, 23.73]], "sites_fractional": [["W", 0.165, 0.6666, 0.0639], ["Se", 0.8337, 0.3347, 0.9949], ["Se", 0.8332, 0.3341, 0.1353], ["W", 0.3338, 0.0006, 0.0649], ["Se", 0.9983, 0.6672, 0.9944], ["Se", 0.0002, 0.6674, 0.1353], ["W", 0.1671, 0.1684, 0.0655], ["Se", 0.8315, 0.8323, 0.9957], ["Se", 0.8329, 0.8347, 0.1352], ["W", 0.3337, 0.501, 0.0649], ["Se", 0.0011, 0.1694, 0.9957], ["Se", 0.9998, 0.1678, 0.1352], ["W", 0.4992, 0.8335, 0.0643], ["Se", 0.1669, 0.5004, 0.9944], ["Se", 0.1673, 0.502, 0.1348], ["W", 0.5012, 0.3342, 0.0659], ["Se", 0.1669, 0.0009, 0.996], ["Se", 0.1663, 0.0004, 0.1349], ["W", 0.6657, 0.6662, 0.0657], ["Se", 0.3353, 0.3336, 0.9956], ["Se", 0.3337, 0.335, 0.1355], ["W", 0.834, 0.0012, 0.0647], ["Se", 0.5005, 0.667, 0.9947], ["Se", 0.499, 0.6682, 0.135], ["W", 0.6672, 0.1683, 0.0649], ["Se", 0.3329, 0.8341, 0.994], ["Se", 0.3312, 0.8321, 0.1333], ["W", 0.8332, 0.5008, 0.0653], ["Se", 0.5007, 0.168, 0.9951], ["Se", 0.4998, 0.166, 0.1357], ["W", 0.9986, 0.8328, 0.0653], ["Se", 0.6667, 0.5004, 0.9954], ["Se", 0.6672, 0.5009, 0.136], ["W", 0.0004, 0.3355, 0.0652], ["Se", 0.6673, 0.0013, 0.9946], ["Se", 0.667, 0.0003, 0.1338], ["O", 0.9173, 0.224, 0.6761], ["Hf", 0.4795, 0.7609, 0.6176], ["O", 0.8334, 0.5872, 0.7898], ["Hf", 0.4545, 0.3002, 0.6744], ["Hf", 0.2419, 0.8561, 0.3854], ["O", 0.1882, 0.1946, 0.4393], ["Hf", 0.9965, 0.6542, 0.5765], ["O", 0.9172, 0.8024, 0.5861], ["O", 0.5993, 0.1124, 0.5758], ["O", 0.2927, 0.1146, 0.6633], ["Hf", 0.2391, 0.5681, 0.3945], ["Hf", 0.1391, 0.9846, 0.6077], ["O", 0.2134, 0.0747, 0.3463], ["O", 0.484, 0.6479, 0.2903], ["Hf", 0.7778, 0.9398, 0.3939], ["O", 0.0949, 0.5706, 0.6152], ["O", 0.819, 0.7818, 0.6976], ["Hf", 0.9695, 0.4516, 0.6795], ["O", 0.073, 0.641, 0.7267], ["O", 0.7839, 0.1154, 0.4251], ["O", 0.8005, 0.3482, 0.7313], ["O", 0.7049, 0.0688, 0.7433], ["O", 0.0606, 0.0101, 0.5142], ["O", 0.3929, 0.8791, 0.6459], ["O", 0.5636, 0.4396, 0.605], ["Hf", 0.8335, 0.8688, 0.5236], ["O", 0.4575, 0.2369, 0.4041], ["O", 0.3054, 0.3112, 0.5295], ["Hf", 0.3457, 0.181, 0.4842], ["O", 0.0734, 0.1199, 0.611], ["Hf", 0.4873, 0.4931, 0.5343], ["O", 0.3089, 0.4417, 0.369], ["Hf", 0.7077, 0.8721, 0.7208], ["Hf", 0.3625, 0.3124, 0.8276], ["O", 0.1085, 0.1379, 0.734], ["O", 0.5438, 0.3251, 0.5059], ["O", 0.6767, 0.871, 0.4691], ["Hf", 0.7373, 0.6415, 0.6269], ["O", 0.7307, 0.3051, 0.4069], ["O", 0.3342, 0.4418, 0.7829], ["Hf", 0.8167, 0.235, 0.7921], ["O", 0.2665, 0.715, 0.3323], ["O", 0.976, 0.4359, 0.8269], ["O", 0.4843, 0.9074, 0.2397], ["O", 0.4184, 0.2373, 0.7579], ["O", 0.8146, 0.9314, 0.7975], ["O", 0.3506, 0.2935, 0.2912], ["O", 0.0448, 0.4624, 0.3896], ["Hf", 0.1781, 0.235, 0.3511], ["Hf", 0.1158, 0.2638, 0.6729], ["Hf", 0.1854, 0.5251, 0.5451], ["O", 0.2528, 0.9884, 0.4474], ["O", 0.7947, 0.5355, 0.5582], ["O", 0.6414, 0.4982, 0.3546], ["Hf", 0.385, 0.94, 0.5715], ["Hf", 0.6392, 0.4111, 0.4293], ["O", 0.544, 0.5282, 0.4509], ["O", 0.0523, 0.3497, 0.4918], ["O", 0.8904, 0.6322, 0.294], ["O", 0.773, 0.2815, 0.5108], ["Hf", 0.2297, 0.0328, 0.7447], ["Hf", 0.6244, 0.1112, 0.3802], ["O", 0.131, 0.3581, 0.5927], ["O", 0.6903, 0.2701, 0.8308], ["O", 0.9783, 0.004, 0.8943], ["Hf", 0.7145, 0.1482, 0.6633], ["Hf", 0.0742, 0.9828, 0.4263], ["O", 0.0771, 0.266, 0.2933], ["O", 0.1121, 0.4202, 0.7231], ["O", 0.3218, 0.7417, 0.5473], ["O", 0.5612, 0.7367, 0.764], ["O", 0.1023, 0.8854, 0.6811], ["O", 0.8864, 0.6001, 0.6583], ["O", 0.1662, 0.8388, 0.5703], ["O", 0.5529, 0.8915, 0.5483], ["O", 0.8402, 0.5524, 0.4317], ["O", 0.2604, 0.6393, 0.8019], ["O", 0.5906, 0.242, 0.6569], ["Hf", 0.9192, 0.4111, 0.4546], ["O", 0.6481, 0.9624, 0.3403], ["Hf", 0.0201, 0.0612, 0.8147], ["O", 0.3135, 0.567, 0.4737], ["O", 0.395, 0.5774, 0.5744], ["O", 0.6622, 0.9443, 0.6496], ["O", 0.877, 0.8378, 0.4448], ["Hf", 0.6752, 0.3305, 0.5756], ["Hf", 0.4197, 0.1719, 0.3254], ["O", 0.5985, 0.2019, 0.3097], ["Hf", 0.1547, 0.4417, 0.8071], ["Hf", 0.2719, 0.743, 0.7338], ["O", 0.3288, 0.3821, 0.6734], ["O", 0.5246, 0.9962, 0.455], ["Hf", 0.5225, 0.5836, 0.363], ["Hf", 0.7005, 0.0745, 0.5082], ["O", 0.0359, 0.5661, 0.5094], ["Hf", 0.0851, 0.2109, 0.532], ["O", 0.314, 0.9219, 0.7591], ["O", 0.9843, 0.221, 0.8151], ["O", 0.0413, 0.8972, 0.784], ["O", 0.7227, 0.7547, 0.3566], ["Hf", 0.455, 0.5629, 0.7204], ["Hf", 0.8474, 0.6739, 0.3673], ["Hf", 0.9525, 0.7335, 0.7339], ["O", 0.6686, 0.6917, 0.5525], ["O", 0.83, 0.3407, 0.6191], ["O", 0.3325, 0.0866, 0.5575], ["Hf", 0.4527, 0.7815, 0.476], ["O", 0.4717, 0.7231, 0.3933], ["O", 0.2218, 0.1177, 0.8297], ["O", 0.5517, 0.4138, 0.8475], ["O", 0.2722, 0.7488, 0.4394], ["O", 0.8663, 0.0633, 0.5351], ["O", 0.5914, 0.6889, 0.6576], ["O", 0.2259, 0.3623, 0.8738], ["O", 0.9768, 0.0559, 0.3761], ["Hf", 0.6703, 0.4123, 0.7868], ["O", 0.3576, 0.6555, 0.6852], ["Hf", 0.4656, 0.8045, 0.3081], ["O", 0.4125, 0.9897, 0.3483], ["O", 0.0491, 0.8121, 0.3792], ["O", 0.5883, 0.4816, 0.7194], ["H", 0.3781, 0.3698, 0.2665], ["H", 0.5366, 0.0041, 0.2366], ["H", 0.9763, 0.6599, 0.2769], ["H", 0.9932, 0.2656, 0.2914], ["H", 0.0365, 0.9776, 0.9126], ["H", 0.9586, 0.5105, 0.8236], ["H", 0.7691, 0.8614, 0.8253], ["H", 0.1653, 0.3083, 0.9035]]}, "structure_after_r2scan": {"lattice_angstrom": [[11.424, 0.0, 0.0], [-5.712, 9.894, 0.0], [0.0, 0.0, 23.73]], "sites_fractional": [["W", 0.1606, 0.6475, 0.0703], ["Se", 0.8283, 0.3147, 0.001], ["Se", 0.8275, 0.3143, 0.1421], ["W", 0.3284, 0.9806, 0.0713], ["Se", 0.9932, 0.6473, 0.0005], ["Se", 0.9951, 0.6478, 0.1415], ["W", 0.1611, 0.1482, 0.0715], ["Se", 0.8273, 0.8134, 0.0006], ["Se", 0.8277, 0.8147, 0.1415], ["W", 0.3284, 0.4819, 0.0708], ["Se", 0.9958, 0.1509, 0.0012], ["Se", 0.9942, 0.1475, 0.1419], ["W", 0.4946, 0.8143, 0.0705], ["Se", 0.1606, 0.4805, 0.0006], ["Se", 0.1623, 0.4825, 0.1415], ["W", 0.4958, 0.3146, 0.0715], ["Se", 0.1618, 0.9813, 0.0016], ["Se", 0.1614, 0.9808, 0.1417], ["W", 0.661, 0.6473, 0.0712], ["Se", 0.3291, 0.314, 0.0012], ["Se", 0.3285, 0.3156, 0.1414], ["W", 0.8293, 0.9816, 0.0704], ["Se", 0.495, 0.6475, 0.0002], ["Se", 0.4946, 0.6484, 0.1413], ["W", 0.6618, 0.1478, 0.0712], ["Se", 0.3279, 0.8146, 0.0001], ["Se", 0.3264, 0.812, 0.1405], ["W", 0.8275, 0.4809, 0.0715], ["Se", 0.4952, 0.1479, 0.0009], ["Se", 0.4946, 0.1472, 0.1418], ["W", 0.9939, 0.8139, 0.0713], ["Se", 0.6614, 0.4808, 0.0007], ["Se", 0.6614, 0.4815, 0.1421], ["W", 0.9947, 0.3151, 0.0718], ["Se", 0.6621, 0.9817, 0.0002], ["Se", 0.6629, 0.9803, 0.1404], ["O", 0.9195, 0.2283, 0.6718], ["Hf", 0.4817, 0.7649, 0.616], ["O", 0.8351, 0.5895, 0.7865], ["Hf", 0.4557, 0.306, 0.6724], ["Hf", 0.2408, 0.8621, 0.3824], ["O", 0.1964, 0.2016, 0.4348], ["Hf", 0.9972, 0.6602, 0.5748], ["O", 0.919, 0.8088, 0.5843], ["O", 0.6013, 0.1176, 0.5759], ["O", 0.2944, 0.1202, 0.6616], ["Hf", 0.2388, 0.5756, 0.3913], ["Hf", 0.1411, 0.991, 0.6064], ["O", 0.2168, 0.0774, 0.3435], ["O", 0.4881, 0.6638, 0.2882], ["Hf", 0.7803, 0.9479, 0.3931], ["O", 0.0959, 0.5766, 0.6131], ["O", 0.8193, 0.786, 0.6963], ["Hf", 0.9715, 0.4578, 0.6777], ["O", 0.0759, 0.6479, 0.7244], ["O", 0.7865, 0.1228, 0.425], ["O", 0.8028, 0.3495, 0.7293], ["O", 0.7123, 0.0745, 0.7421], ["O", 0.0643, 0.0202, 0.5122], ["O", 0.3925, 0.8826, 0.6452], ["O", 0.5634, 0.4436, 0.603], ["Hf", 0.8335, 0.8734, 0.5223], ["O", 0.4627, 0.2391, 0.4013], ["O", 0.3045, 0.3156, 0.5271], ["Hf", 0.3479, 0.186, 0.4819], ["O", 0.0741, 0.1247, 0.6104], ["Hf", 0.4878, 0.4971, 0.5319], ["O", 0.3087, 0.45, 0.365], ["Hf", 0.7097, 0.8783, 0.7201], ["Hf", 0.3654, 0.3186, 0.827], ["O", 0.1091, 0.1425, 0.7331], ["O", 0.5453, 0.3327, 0.5035], ["O", 0.677, 0.8774, 0.468], ["Hf", 0.7373, 0.645, 0.6258], ["O", 0.7332, 0.3128, 0.4058], ["O", 0.3338, 0.4427, 0.7804], ["Hf", 0.8193, 0.2407, 0.7921], ["O", 0.2652, 0.7219, 0.3297], ["O", 0.9785, 0.4425, 0.8239], ["O", 0.4892, 0.9327, 0.2417], ["O", 0.4237, 0.2464, 0.7561], ["O", 0.8166, 0.9354, 0.7971], ["O", 0.3577, 0.3012, 0.2905], ["O", 0.0451, 0.466, 0.3889], ["Hf", 0.183, 0.2406, 0.3481], ["Hf", 0.118, 0.2688, 0.6722], ["Hf", 0.185, 0.5303, 0.5433], ["O", 0.2545, 0.9945, 0.4454], ["O", 0.7945, 0.5417, 0.5572], ["O", 0.6405, 0.5058, 0.3529], ["Hf", 0.3861, 0.9446, 0.5706], ["Hf", 0.6396, 0.4181, 0.4264], ["O", 0.5429, 0.5349, 0.4487], ["O", 0.0492, 0.3528, 0.4919], ["O", 0.8901, 0.6412, 0.2923], ["O", 0.7717, 0.2859, 0.5097], ["Hf", 0.2318, 0.0383, 0.7434], ["Hf", 0.6255, 0.118, 0.38], ["O", 0.1346, 0.3651, 0.592], ["O", 0.6902, 0.2749, 0.8286], ["O", 0.9888, 0.0093, 0.8946], ["Hf", 0.7176, 0.155, 0.6625], ["Hf", 0.0761, 0.9895, 0.4245], ["O", 0.0813, 0.2651, 0.2891], ["O", 0.1111, 0.4226, 0.7219], ["O", 0.3207, 0.7471, 0.545], ["O", 0.5609, 0.743, 0.762], ["O", 0.103, 0.8917, 0.6796], ["O", 0.8883, 0.6057, 0.6567], ["O", 0.1678, 0.8447, 0.5696], ["O", 0.5514, 0.8963, 0.5473], ["O", 0.8403, 0.5594, 0.4298], ["O", 0.2627, 0.6426, 0.7981], ["O", 0.5935, 0.2497, 0.6559], ["Hf", 0.9189, 0.4156, 0.4533], ["O", 0.6502, 0.9696, 0.3404], ["Hf", 0.0224, 0.0652, 0.8152], ["O", 0.3081, 0.5719, 0.4706], ["O", 0.3963, 0.5839, 0.5705], ["O", 0.6615, 0.9479, 0.649], ["O", 0.8785, 0.8461, 0.4438], ["Hf", 0.6764, 0.3357, 0.5741], ["Hf", 0.4225, 0.175, 0.322], ["O", 0.6019, 0.205, 0.3081], ["Hf", 0.1572, 0.446, 0.8059], ["Hf", 0.2744, 0.7487, 0.7309], ["O", 0.3307, 0.3878, 0.6717], ["O", 0.5262, 0.0034, 0.455], ["Hf", 0.523, 0.5932, 0.3597], ["Hf", 0.7009, 0.0792, 0.5079], ["O", 0.0353, 0.5722, 0.5076], ["Hf", 0.0849, 0.2168, 0.5324], ["O", 0.3148, 0.9267, 0.7573], ["O", 0.9876, 0.2262, 0.8148], ["O", 0.0427, 0.9022, 0.7826], ["O", 0.7242, 0.7626, 0.3558], ["Hf", 0.4562, 0.568, 0.7189], ["Hf", 0.8476, 0.6809, 0.3654], ["Hf", 0.9544, 0.7394, 0.7324], ["O", 0.6687, 0.6971, 0.5516], ["O", 0.8319, 0.3482, 0.6174], ["O", 0.3355, 0.093, 0.5556], ["Hf", 0.4513, 0.7865, 0.4743], ["O", 0.471, 0.7307, 0.3914], ["O", 0.2257, 0.1236, 0.8268], ["O", 0.5558, 0.424, 0.8443], ["O", 0.2736, 0.7577, 0.4367], ["O", 0.8654, 0.0666, 0.5352], ["O", 0.5912, 0.6919, 0.6558], ["O", 0.2312, 0.3688, 0.8731], ["O", 0.9795, 0.0632, 0.3748], ["Hf", 0.6701, 0.4156, 0.7841], ["O", 0.3569, 0.6571, 0.6823], ["Hf", 0.4664, 0.8178, 0.3069], ["O", 0.4167, 0.9938, 0.3485], ["O", 0.0477, 0.8183, 0.3789], ["O", 0.5918, 0.4896, 0.716], ["H", 0.3766, 0.3685, 0.2619], ["H", 0.5461, 0.0298, 0.2437], ["H", 0.9561, 0.6328, 0.2705], ["H", 0.9929, 0.2449, 0.2776], ["H", 0.0419, 0.9777, 0.9139], ["H", 0.961, 0.517, 0.8199], ["H", 0.772, 0.8621, 0.8237], ["H", 0.1726, 0.3158, 0.9036]]}, "definitions": "The barrier for holes is the channel's valence edge less the insulator's, and that for electrons is the insulator's conduction edge less the channel's. By our own rule, the glass's valence edge passes over one filled level for every 20 anions, which in oxides usually puts it 0.2 to 0.7 eV under the highest, and with nitrogen can put it further. Its conduction edge passes over up to as many empty levels that are spread over fewer than ten atoms.", "run_times": ["r²SCAN and HSE06 on the channel in our DFT code, 2 runs (3 to 12 atoms): 24 to 45 s each on 16 vCPUs (AMD EPYC, Intel Xeon).", "melt, quench and vibrations of the glass with PET-MAD, 6 runs (99 atoms): 858 to 1,550 s each on 4 vCPUs (AMD EPYC, Intel Xeon).", "r²SCAN relaxation of the glass in our DFT code, 6 runs (99 atoms): 121 to 575 s each on 16 vCPUs (AMD EPYC, Intel Xeon).", "levels of the glass in our DFT code, once with HSE06 and twice with dielectric-dependent PBE0, 6 runs (99 atoms): 457 to 883 s each on 16 vCPUs (AMD EPYC, Intel Xeon).", "melt and quench of the film with PET-MAD, 16 runs (129 atoms): 1,407 to 2,046 s each on 4 vCPUs (AMD EPYC, Intel Xeon).", "relaxation of the sheet on the film with PET-MAD and D3, 16 runs (165 atoms): 352 to 694 s each on 4 vCPUs (AMD EPYC, Intel Xeon).", "r²SCAN+rVV10 relaxation of the stack in our DFT code, 16 runs (165 atoms): 98 to 439 s each on 16 vCPUs (AMD EPYC, Intel Xeon)."]}